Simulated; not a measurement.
{"title": "Selective deposition: binding and first reactions of acetone on amorphous HfO₂ with 6.7 OH per nm²", "notation": "A star marks what is bound to the surface. ·H marks a molecule or ligand that has taken up a hydrogen.", "series": [{"series": "Selective deposition: acetone on each surface", "what_changes": "the surface"}, {"series": "Selective deposition: each inhibitor on amorphous HfO₂ with 6.7 OH per nm²", "what_changes": "the inhibitor"}], "method": {"slab": "The slab was cut from a glass that the learned potential PET-MAD-S 1.6 quenched from the melt, and that r²SCAN+rVV10 relaxed to zero stress. Its lower part is held, and carries three split water molecules. That potential placed the water, and annealed the slab, and r²SCAN+rVV10 then chose among several forms. For this record DFT relaxed all but the 49 held atoms of the slab's 105 (Hf₂₈H₁₄O₆₃), in a periodic cell of 11.05 by 10.82 Å at 92° (1.19 nm²) that is 32.5 Å high.", "dft": "Plane-wave PAW DFT, with a cutoff of 540 eV (around which the plane waves fade out), the Γ point alone, Gaussian smearing of 0.01 eV and a dipole correction. Each gas is one molecule in a box, at the same cutoff. Structures were converged on r²SCAN+rVV10's own forces, to 0.03 eV/Å unless a doubt says otherwise, by our optimiser, in which a learned potential only chooses the next point. Each energy is then a single point with a search for lower electronic states, magnetic ones included. The values in HSE06-D3(BJ), optB88-vdW, rev-vdW-DF2 and ωB97M-V are such single points on r²SCAN+rVV10's structures, and not those methods' own minima or saddles.", "search_for_poses": "Poses of the whole molecule were proposed by the learned potential PET-MAD-S 1.6.0 and another learned potential, from 240 starts and by brief heating. DFT relaxed 6 of the lowest. The bound state is the lowest that stayed whole, of those and of the reactions' own starts, and a lower one may exist.", "search_for_reactions": "The sorts of reaction were chosen by rule, from the molecule's groups and the face's sites. Each was searched with the potential PET-MAD (PET-MAD-S 1.6, learned from r²SCAN without spin), with D3(BJ) added, from many docked starts at a few sites of each kind and from the lowest poses, by climbing from half-made bonds and by driving them. A second search with a learned potential proposed further paths. DFT followed the likeliest paths of the likeliest sorts, going by their tops and by how firmly their products are held. A product is its own path's, and a lower one may lie at another site. A saddle has a negative curvature in DFT, and was followed down on both sides. No barrier was searched for between the gas, the bound state and a path's own start. A lower path, or another reaction altogether, may exist.", "warnings": "The optimiser's points go through the program's interface for dynamics, which can warn of a trajectory's energy whenever the search jumps to an unrelated structure. A real change of electronic state at a given structure shows against its single point, and is then listed as a doubt.", "states": "All of these are r²SCAN+rVV10's, unless a key names another method. An atom's number is its place in the cell, and a bonded neighbour is any atom within about 1.3 times the sum of the covalent radii, which at a saddle can be a mere contact. Energies count from the surface before the step, with any arriving gas far away. An imaginary wavenumber is from DFT's curvature along a direction that the optimiser's model gave, so its size is a lower limit. A slab's gap and edges are those of the whole thin slab at its k-points, surface states and underside included, so they aren't the material's own. Where a molecule has no bound empty level, its LUMO is a state of its box. The dipole is the whole cell's, and is positive where its positive end is on top. Lists of vibrations hold the other atoms still, and so can give a smaller imaginary one. Positions are those of the molecule and the atoms that hold it, with the vacuum along +z."}, "known_errors": ["This method's transition states missed our check against measurements: r²SCAN+rVV10 put 18 of 19, mostly of small molecules on silicon and metals, lower against the gas than experiments do, and was off by 0.38 eV on average (76% of their mean size, or 3.7 decades in a rate at 250 °C), and rev-vdW-DF2 by 0.30 eV (59%). A second check judged r²SCAN+rVV10's mean errors by pass marks that we fixed beforehand. Its measurements are mostly of small molecules, and its desorptions mostly of weakly bound ones, near 200 K. The 55 free-energy barriers to desorption from metals were 22% off, mostly too high, which passes, but is no better than guessing one value for all (rev-vdW-DF2 was 30% off, mostly too low, and misses). Without Au and Ag r²SCAN+rVV10's error is 32%, which would miss. The 31 on bare oxides and graphite were 18% off, which passes (rev-vdW-DF2 was 29% off, and misses). The 20 prefactors of desorption were 1.5 decades off, mostly too high, which only just passes, but is no better than guessing one value for all. The 16 free-energy barriers to a first reaction on metals were 26% off, mostly too low, which misses (rev-vdW-DF2 was 26% off, mostly too low, and misses). The 14 free-energy barriers to a layer's decomposition on metals were 51% off, mostly too high, which misses, and is no better than guessing one value for all (rev-vdW-DF2 was 50% off, and misses). The worst was four times too high, in a perfect layer that left its fragments no free site, and 3 more layers gave no value. The 10 chances that a precursor reacts at a collision were 4.2 decades off, too high in 8, which misses, and is no better than guessing one value for all (rev-vdW-DF2 was 4.0 decades off, too high in 8, and misses). About half of those references are our estimates from the dose that saturates a face, whereas the calculation is for its best site. The 12 chances that H₂ or CH₄ reacts at a collision with a metal were 1.6 decades off, too high in 12, which passes (rev-vdW-DF2 was 1.0 decades off, too high in 10, and passes). The 43 full layers' densities were 27% off, which misses. On metals the outcome was right for 42 of 43 molecules that react on heating, and 18 of 27 that leave whole, which misses. Another 5 of its slowest cases hadn't ended. No rate was checked for a precursor of Mo, Ru or Hf, on a native oxide, or for any precursor on a layer.", "In r²SCAN+rVV10, 39 bound states moved by 0.02 eV on average (1% of the binding), and by 0.2 eV at most. The tops of 34 fastest reactions moved by 0.11 eV (11% of the barrier): four were lower by 0.1 to 0.5 eV, and three were higher, the worst by 0.8 and 1.2 eV. Once a slower reaction's top fell by 0.5 eV, which made it the fastest. Both searches share their potentials and their rules for sites, so they can miss the same path.", "Outside the rates, energies are electronic ones, extrapolated to no smearing, with no zero-point, thermal or entropy terms and no spin–orbit coupling. They hold for this slab and coverage, and the slab's size wasn't varied for this case.", "The face is one ideal slab, without steps, defects or impurities other than any that its description names, and it carries one such molecule in each cell.", "These are calculated steps on ideal slabs, and no forecast of whether or where a film grows, even where the methods agree. A rule that we built on such steps called 22 of 50 published cases of selective deposition rightly (44%), where always saying “no selectivity” gets 25."], "doubts": ["This is one patch of 1.2 nm² of one glass, whose sites differ from each other and from other patches'."], "binding": {"value": {"quantity": "adsorption energy, which is negative where it binds. With its sign turned it's the barrier to desorption, if none lies in the way of adsorption", "eV": {"r²SCAN+rVV10": -1.06, "HSE06-D3(BJ)": -1.08, "optB88-vdW": -1.08, "rev-vdW-DF2": -0.89, "ωB97M-V": -1.11}, "agreement": "The slab's 5 methods with dispersion agree on the sign, and span 0.22 eV, or 21% of r²SCAN+rVV10's value."}, "relaxed_poses_above_the_lowest_in_r²SCAN+rVV10_eV": "0.00 (it reacted), 0.01 (it reacted), 0.04, 0.05, 0.16, 0.17. These are the relaxations' own energies, before any search for a lower magnetic state.", "held_by": "1 bond between its O and the face's Hf", "shortest_distances_Å": {"its O to the face's Hf": 2.33}, "states": {"the surface alone": {"bonded_neighbours_Å": {"Hf73": "O59 1.95, O63 2.05, O76 2.08, O77 2.09, O66 2.20, O67 2.23"}, "bader_charges_e": {"Hf73": 2.67}, "gap_eV": {"r²SCAN+rVV10": 4.29, "HSE06-D3(BJ)": 5.31}, "band_edges_from_the_vacuum_eV": {"r²SCAN+rVV10": {"highest_filled": -5.69, "lowest_empty": -1.4}, "HSE06-D3(BJ)": {"highest_filled": -6.39, "lowest_empty": -1.07}}, "dipole_e_Å": 0.45}, "the free molecule": {"bonded_neighbours_Å": {"C107": "O109 1.21, C106 1.51, C108 1.51", "O109": "C107 1.21"}, "bader_charges_e": {"C107": 1.07, "O109": -1.19}, "homo_lumo_gap_eV": {"r²SCAN+rVV10": 4.62, "HSE06-D3(BJ)": 6.01}}, "the bound molecule": {"bonded_neighbours_Å": {"Hf73": "O59 2.01, O63 2.07, O76 2.08, O77 2.11, O66 2.22, O67 2.27, O109 2.33", "C107": "O109 1.22, C106 1.49, C108 1.50", "O109": "C107 1.22, Hf73 2.33"}, "bader_charges_e": {"Hf73": 2.72, "C107": 1.0, "O109": -1.24, "sum over the atoms from the gas": 0.01}, "gap_eV": {"r²SCAN+rVV10": 3.13, "HSE06-D3(BJ)": 4.31}, "dipole_e_Å": 0.78}}, "vibrations": {"method": "r²SCAN+rVV10, harmonic, with imaginary wavenumbers written as negative", "moving_atoms": "C3H6O", "zero_point_energy_less_the_reactants_eV": 0.05, "wavenumbers_per_cm": [3141, 3134, 3072, 3065, 3007, 2993, 1720, 1479, 1453, 1451, 1438, 1378, 1370, 1256, 1108, 1092, 914, 865, 816, 543, 491, 409, 206, 177, 138, 123, 107, 96, 76, 46]}, "positions_Å": "O59 6.99 -0.36 13.54; O63 8.85 1.71 14.22; O66 6.53 1.86 15.07; O67 8.25 -2.06 14.86; Hf73 7.94 0.16 15.23; O76 9.96 -0.32 15.37; O77 6.42 -0.22 16.65; C106 10.71 1.28 18.05; C107 9.47 2.02 17.66; C108 9.35 3.45 18.07; O109 8.56 1.49 17.05; H110 10.62 1.02 19.11; H111 10.81 0.37 17.46; H112 11.60 1.90 17.95; H113 9.52 3.56 19.14; H114 8.39 3.85 17.77; H115 10.15 4.03 17.58"}, "reactions": [{"sort": "addition of its C=O across an anion and a cation of the face's", "equation": "acetone → acetone*, bound by its C and its O (path 1 of 2)", "reacting_bonds": {"where_the_path's_search_began": "with the molecule's C brought to an OH bonded to two Hf, and its O to a Hf atom bonded to six O, across the bond between those", "bonds_to_form": ["C107–O77", "O109–Hf73"], "bonds_free_to_break_or_stay": ["O77–Hf73"]}, "outcome": "Two saddles were found on the path.", "doubts": ["Some of these results are doubtful; see the notes after them."], "values": [{"quantity": "barrier, from the bound molecule to the highest saddle", "eV": {"r²SCAN+rVV10": 0.71, "HSE06-D3(BJ)": 0.88, "optB88-vdW": 0.82, "rev-vdW-DF2": 0.74, "ωB97M-V": 0.94}, "agreement": "The slab's 5 methods with dispersion span 0.23 eV, or 32% of r²SCAN+rVV10's value."}, {"quantity": "energy of the highest saddle, from the reactants apart", "eV": {"r²SCAN+rVV10": -0.35, "HSE06-D3(BJ)": -0.21, "optB88-vdW": -0.26, "rev-vdW-DF2": -0.15, "ωB97M-V": -0.17}, "agreement": "The slab's 5 methods with dispersion agree on the sign, and span 0.20 eV, or 57% of r²SCAN+rVV10's value."}, {"quantity": "reaction energy with all the products on the surface, from the reactants apart", "eV": {"r²SCAN+rVV10": -1.07, "HSE06-D3(BJ)": -1.05, "optB88-vdW": -0.88, "rev-vdW-DF2": -0.83, "ωB97M-V": -0.96}, "agreement": "The slab's 5 methods with dispersion agree on the sign, and span 0.24 eV, or 22% of r²SCAN+rVV10's value."}], "states": [{"state": "the path's start", "is": "a minimum", "energy_eV": -0.64, "lengths_Å": {"C107–O77": 3.03, "O109–Hf73": 5.23, "O77–Hf73": 2.09}, "bonded_neighbours_Å": {"Hf73": "O59 1.95, O63 2.05, O76 2.08, O77 2.09, O66 2.19, O67 2.23", "O77": "H105 0.98, Hf73 2.09, Hf74 2.28", "C107": "O109 1.22, C108 1.50, C106 1.50", "O109": "C107 1.22"}, "bader_charges_e": {"Hf73": 2.67, "O77": -1.33, "C107": 1.04, "O109": -1.23, "sum over the atoms from the gas": 0.0}, "gap_eV": {"r²SCAN+rVV10": 3.87, "HSE06-D3(BJ)": 5.06}, "dipole_e_Å": 0.6}, {"state": "saddle 1", "is": "a saddle", "energy_eV": -0.35, "lengths_Å": {"C107–O77": 2.06, "O109–Hf73": 4.11, "O77–Hf73": 2.07}, "angles_deg": {"Hf73–O77–C107": 144, "O77–Hf73–O109": 29}, "imaginary_wavenumber_per_cm": 131, "bonded_neighbours_Å": {"Hf73": "O59 1.95, O77 2.07, O76 2.07, O63 2.08, O66 2.14, O67 2.23", "O77": "H105 1.00, Hf73 2.07, Hf74 2.70", "C107": "O109 1.26, C106 1.50, C108 1.50", "O109": "C107 1.26, Hf74 2.24"}, "bader_charges_e": {"Hf73": 2.67, "O77": -1.27, "O109": -1.3, "sum over the atoms from the gas": -0.07}, "gap_eV": {"r²SCAN+rVV10": 3.82, "HSE06-D3(BJ)": 4.88}, "dipole_e_Å": 0.7, "other_bonds_since_the_reactants": "Hf74–O109 formed"}, {"state": "intermediate 1", "is": "a minimum", "energy_eV": -0.82, "lengths_Å": {"C107–O77": 1.44, "O109–Hf73": 3.63, "O77–Hf73": 2.03}, "bonded_neighbours_Å": {"Hf73": "O59 1.97, O77 2.03, O76 2.07, O63 2.08, O66 2.16, O67 2.26", "O77": "C107 1.44, Hf73 2.03", "C107": "O109 1.37, O77 1.44, C106 1.52, C108 1.53", "O109": "C107 1.37, Hf74 2.07"}, "bader_charges_e": {"Hf73": 2.67, "O77": -1.24, "C107": 1.12, "O109": -1.28, "sum over the atoms from the gas": -0.16}, "gap_eV": {"r²SCAN+rVV10": 4.36, "HSE06-D3(BJ)": 5.39}, "dipole_e_Å": 0.52, "other_bonds_since_the_reactants": "Hf74–O109 and O100–H105 formed, and O51–Hf55, Hf74–O77 and O77–H105 parted"}, {"state": "saddle 2", "is": "a saddle", "energy_eV": -0.61, "lengths_Å": {"C107–O77": 1.45, "O109–Hf73": 2.97, "O77–Hf73": 2.18}, "angles_deg": {"Hf73–O77–C107": 120, "O77–Hf73–O109": 48}, "imaginary_wavenumber_per_cm": 102, "bonded_neighbours_Å": {"Hf73": "O59 1.96, O76 2.06, O63 2.07, O77 2.18, O66 2.19, O67 2.29", "O77": "H105 1.07, C107 1.45, Hf73 2.18", "C107": "O109 1.37, O77 1.45, C106 1.52, C108 1.52", "O109": "C107 1.37, Hf74 2.05"}, "bader_charges_e": {"Hf73": 2.69, "O77": -1.24, "C107": 1.09, "O109": -1.31, "sum over the atoms from the gas": -0.16}, "gap_eV": {"r²SCAN+rVV10": 4.28, "HSE06-D3(BJ)": 5.26}, "dipole_e_Å": 0.6, "other_bonds_since_the_reactants": "Hf74–O109 formed, and O51–Hf55 and Hf74–O77 parted"}, {"state": "the path's end", "is": "a minimum", "energy_eV": -1.07, "lengths_Å": {"C107–O77": 1.42, "O109–Hf73": 2.16, "O77–Hf73": 2.4}, "bonded_neighbours_Å": {"Hf73": "O59 1.98, O63 2.06, O76 2.08, O109 2.16, O67 2.28, O66 2.35, O77 2.40", "O77": "H105 1.03, C107 1.42, Hf73 2.40", "C107": "O109 1.41, O77 1.42, C106 1.52, C108 1.52", "O109": "C107 1.41, Hf73 2.16, Hf74 2.18"}, "bader_charges_e": {"Hf73": 2.69, "O77": -1.22, "C107": 1.03, "O109": -1.28, "sum over the atoms from the gas": -0.15}, "gap_eV": {"r²SCAN+rVV10": 4.36, "HSE06-D3(BJ)": 5.19}, "dipole_e_Å": 0.69, "other_bonds_since_the_reactants": "Hf24–O51 and Hf74–O109 formed, and O51–Hf55 and Hf74–O77 parted"}], "vibrations_at_its_top": {"method": "r²SCAN+rVV10, harmonic, with imaginary wavenumbers written as negative", "moving_atoms": "C3H8O2", "zero_point_energy_less_the_reactants_eV": 0.07, "wavenumbers_per_cm": [3743, 3170, 3144, 3106, 3099, 3022, 3017, 3013, 1566, 1485, 1463, 1453, 1446, 1381, 1373, 1257, 1161, 1088, 1072, 960, 891, 884, 815, 756, 556, 521, 438, 435, 416, 331, 276, 255, 235, 211, 180, 126, 87, 51, -122]}, "positions_Å": {"saddle 1": "O59 6.99 -0.36 13.48; O63 8.85 1.73 14.25; O66 6.60 1.79 15.25; O67 8.26 -2.08 14.81; Hf73 7.91 0.10 15.14; Hf74 4.90 1.39 16.22; O76 9.93 -0.30 15.38; O77 6.72 -0.55 16.69; H105 6.75 -1.55 16.75; C106 5.37 -1.42 18.91; C107 6.11 -0.15 18.62; C108 7.48 0.00 19.20; O109 5.45 0.89 18.33; H110 6.03 -2.27 19.04; H111 4.82 -1.24 19.84; H112 4.65 -1.61 18.12; H113 7.36 0.11 20.29; H114 7.96 0.90 18.81; H115 8.09 -0.88 19.01", "the path's end": "O59 7.00 -0.38 13.57; O63 8.81 1.72 14.42; O66 6.40 1.89 14.88; O67 8.23 -2.11 14.87; Hf73 7.87 0.10 15.28; Hf74 4.78 1.49 15.93; O76 9.91 -0.32 15.37; O77 7.97 -1.02 17.40; H105 7.73 -2.02 17.35; C106 5.77 -1.20 18.47; C107 6.88 -0.30 17.97; C108 7.43 0.61 19.06; O109 6.46 0.50 16.88; H110 6.14 -1.89 19.23; H111 4.98 -0.59 18.90; H112 5.35 -1.77 17.64; H113 6.64 1.27 19.43; H114 8.25 1.21 18.66; H115 7.81 0.02 19.90"}, "notes_on_the_results": {"doubts": ["By intermediate 1, O77–H105 parted too. The energies include that.", "By saddle 2, O51–Hf55 parted too. The energies include that.", "By the path's end, Hf24–O51 formed too. The energies include that."]}}, {"sort": "addition of its C=O across an anion and a cation of the face's", "equation": "acetone → acetone*, bound by its C and its O (path 2 of 2)", "reacting_bonds": {"where_the_path's_search_began": "with the molecule's C brought to an O atom bonded to three Hf, and its O to a Hf atom bonded to six O, across the bond between those", "bonds_to_form": ["C107–O76", "O109–Hf73"], "bonds_free_to_break_or_stay": ["O76–Hf73"]}, "outcome": "One saddle was found on the path.", "values": [{"quantity": "barrier, from the bound molecule to the highest saddle", "eV": {"r²SCAN+rVV10": 0.44, "HSE06-D3(BJ)": 0.54, "optB88-vdW": 0.54, "rev-vdW-DF2": 0.5, "ωB97M-V": 0.52}, "agreement": "The slab's 5 methods with dispersion span 0.10 eV, or 23% of r²SCAN+rVV10's value."}, {"quantity": "energy of the highest saddle, from the reactants apart", "eV": {"r²SCAN+rVV10": -0.62, "HSE06-D3(BJ)": -0.54, "optB88-vdW": -0.54, "rev-vdW-DF2": -0.39, "ωB97M-V": -0.59}, "agreement": "The slab's 5 methods with dispersion agree on the sign, and span 0.23 eV, or 37% of r²SCAN+rVV10's value."}, {"quantity": "reaction energy with all the products on the surface, from the reactants apart", "eV": {"r²SCAN+rVV10": -0.65, "HSE06-D3(BJ)": -0.64, "optB88-vdW": -0.53, "rev-vdW-DF2": -0.4, "ωB97M-V": -0.68}, "agreement": "The slab's 5 methods with dispersion agree on the sign, and span 0.28 eV, or 43% of r²SCAN+rVV10's value."}], "states": [{"state": "the saddle", "is": "a saddle", "energy_eV": -0.62, "lengths_Å": {"C107–O76": 1.78, "O109–Hf73": 2.11, "O76–Hf73": 2.24}, "angles_deg": {"Hf73–O76–C107": 86, "O76–Hf73–O109": 67}, "imaginary_wavenumber_per_cm": 206, "bonded_neighbours_Å": {"Hf73": "O59 2.05, O63 2.07, O109 2.11, O77 2.11, O66 2.20, O67 2.23, O76 2.24, C107 2.77", "O76": "C107 1.78, Hf69 2.18, Hf60 2.20, Hf73 2.24", "C107": "O109 1.30, O76 1.78, C108 1.50, C106 1.51, Hf73 2.77", "O109": "C107 1.30, Hf73 2.11"}, "bader_charges_e": {"Hf73": 2.72, "O76": -1.24, "C107": 0.97, "O109": -1.28, "sum over the atoms from the gas": -0.16}, "gap_eV": {"r²SCAN+rVV10": 4.17, "HSE06-D3(BJ)": 5.25}, "dipole_e_Å": 0.54}, {"state": "the path's end", "is": "a minimum", "energy_eV": -0.65, "lengths_Å": {"C107–O76": 1.56, "O109–Hf73": 2.05, "O76–Hf73": 2.32}, "bonded_neighbours_Å": {"Hf73": "O109 2.05, O63 2.07, O59 2.07, O77 2.11, O66 2.19, O67 2.22, O76 2.32, C107 2.73", "O76": "C107 1.56, Hf69 2.23, Hf60 2.23, Hf73 2.32", "C107": "O109 1.35, O76 1.56, C108 1.51, C106 1.52, Hf73 2.73", "O109": "C107 1.35, Hf73 2.05"}, "bader_charges_e": {"Hf73": 2.72, "O76": -1.24, "O109": -1.25, "sum over the atoms from the gas": -0.17}, "gap_eV": {"r²SCAN+rVV10": 4.26, "HSE06-D3(BJ)": 5.36}, "dipole_e_Å": 0.46, "other_bonds_since_the_reactants": "Hf73–C107 formed"}]}, {"sort": "loss of a proton from the carbon next to its C=O", "equation": "acetone → C₃H₅O* + H*, as an enolate", "reacting_bonds": {"where_the_path's_search_began": "with the molecule's H brought to an OH bonded to one Hf, and its O to a Hf atom bonded to six O", "bonds_to_form": ["H111–O100", "O109–Hf73"], "bonds_to_break": ["C106–H111"]}, "outcome": "One saddle was found on the path. The product has a lower form, which a learned potential found and DFT relaxed, and the way to it wasn't calculated. The reaction energy is that form's.", "values": [{"quantity": "barrier, from the bound molecule to the highest saddle", "eV": {"r²SCAN+rVV10": 0.73, "HSE06-D3(BJ)": 0.87, "optB88-vdW": 0.85, "rev-vdW-DF2": 0.75, "ωB97M-V": 1.04}, "agreement": "The slab's 5 methods with dispersion span 0.31 eV, or 42% of r²SCAN+rVV10's value."}, {"quantity": "energy of the highest saddle, from the reactants apart", "eV": {"r²SCAN+rVV10": -0.33, "HSE06-D3(BJ)": -0.22, "optB88-vdW": -0.22, "ωB97M-V": -0.07}}, {"quantity": "reaction energy with all the products on the surface, from the reactants apart", "eV": {"r²SCAN+rVV10": -0.63, "HSE06-D3(BJ)": -0.64, "optB88-vdW": -0.51, "rev-vdW-DF2": -0.37, "ωB97M-V": -0.58}, "agreement": "The slab's 5 methods with dispersion agree on the sign, and span 0.27 eV, or 43% of r²SCAN+rVV10's value."}], "states": [{"state": "the saddle", "is": "a saddle", "energy_eV": -0.33, "lengths_Å": {"H111–O100": 1.22, "O109–Hf73": 2.17, "C106–H111": 1.43}, "angles_deg": {"C106–H111–O100": 168}, "imaginary_wavenumber_per_cm": 979, "bonded_neighbours_Å": {"Hf73": "O59 2.04, O63 2.07, O76 2.09, O77 2.16, O109 2.17, O66 2.23, O67 2.33", "O100": "H101 0.98, H111 1.22, Hf71 2.11", "C106": "H110 1.09, H112 1.09, C107 1.41", "O109": "C107 1.28, Hf73 2.17", "H111": "O100 1.22"}, "bader_charges_e": {"Hf73": 2.74, "O100": -1.26, "C106": -0.21, "O109": -1.28, "H111": 0.48, "sum over the atoms from the gas": -0.09}, "gap_eV": {"r²SCAN+rVV10": 4.19, "HSE06-D3(BJ)": 5.16}, "dipole_e_Å": 0.72}, {"state": "the settled product", "bonded_neighbours_Å": {"Hf73": "O109 2.06, O76 2.07, O63 2.07, O59 2.08, O77 2.15, O66 2.26, O67 2.39", "O100": "H111 0.96, H101 1.09, Hf71 2.17", "C106": "H110 1.08, H112 1.08, C107 1.35", "O109": "C107 1.32, Hf73 2.06", "H111": "O100 0.96"}, "bader_charges_e": {"Hf73": 2.73, "O100": -1.27, "C106": -0.12, "O109": -1.29, "H111": 0.61}, "gap_eV": {"r²SCAN+rVV10": 3.6, "HSE06-D3(BJ)": 4.31}, "dipole_e_Å": 0.56}]}, {"sort": "addition of the face's O–H across its C=O bond", "equation": "O–H* + acetone → O–(acetone·H)*", "reacting_bonds": {"where_the_path's_search_began": "at an OH bonded to one Hf, with the proton of a neighbour, an OH bonded to two Hf", "bonds_to_form": ["H95–O109", "C107–O103"], "bonds_to_break": ["O94–H95"], "pairs_that_the_search_drew_together": ["H104–O94"], "bonds_free_to_break_or_stay": ["O103–H104"]}, "outcome": "One saddle was found on the path. DFT relaxed another start to a lower form of the product than the path's end, and that gives the reaction energy. No way to it was joined.", "doubts": ["Some of these results are doubtful; see the notes after them."], "values": [{"quantity": "barrier, from the bound molecule to the highest saddle", "eV": {"HSE06-D3(BJ)": 1.05, "optB88-vdW": 0.99, "rev-vdW-DF2": 0.83, "ωB97M-V": 1.23}}, {"quantity": "energy of the highest saddle, from the reactants apart", "eV": {"HSE06-D3(BJ)": -0.03, "optB88-vdW": -0.09, "rev-vdW-DF2": -0.06, "ωB97M-V": 0.12}}, {"quantity": "reaction energy with all the products on the surface, from the reactants apart", "eV": {"r²SCAN+rVV10": -0.8, "HSE06-D3(BJ)": -0.79, "optB88-vdW": -0.68, "rev-vdW-DF2": -0.65, "ωB97M-V": -0.73}, "agreement": "The slab's 5 methods with dispersion agree on the sign, and span 0.15 eV, or 19% of r²SCAN+rVV10's value."}], "states": [{"state": "the saddle", "is": "a saddle", "lengths_Å": {"H95–O109": 1.31, "C107–O103": 1.85, "O94–H95": 1.11, "H104–O94": 3.12, "O103–H104": 0.99}, "angles_deg": {"O94–H95–O109": 166, "H104–O103–C107": 100}, "imaginary_wavenumber_per_cm": 349, "bonded_neighbours_Å": {"O94": "H95 1.11, Hf84 2.05, Hf55 2.11", "H95": "O94 1.11", "O103": "H104 0.99, Hf55 2.11", "H104": "O103 0.99", "C107": "O109 1.28, C108 1.51, C106 1.51", "O109": "C107 1.28"}, "bader_charges_e": {"O94": -1.33, "H95": 0.65, "O103": -1.19, "H104": 0.63, "C107": 1.03, "O109": -1.26}, "gap_eV": {"r²SCAN+rVV10": 4.28, "HSE06-D3(BJ)": 5.31}, "dipole_e_Å": 0.48}, {"state": "the products together on the surface", "bonded_neighbours_Å": {"O94": "H104 0.98, Hf84 2.08, Hf55 2.18", "H95": "O109 0.97", "O103": "C107 1.39, Hf55 2.03", "H104": "O94 0.98", "C107": "O103 1.39, O109 1.46, C106 1.52, C108 1.52", "O109": "H95 0.97, C107 1.46"}, "bader_charges_e": {"O94": -1.34, "H95": 0.58, "O103": -1.27, "H104": 0.64, "C107": 1.05, "O109": -1.12}, "gap_eV": {"r²SCAN+rVV10": 4.29, "HSE06-D3(BJ)": 5.36}, "dipole_e_Å": 0.45}], "notes_on_the_results": {"doubts": ["Another proposed path, which might be lower, came to nothing in DFT. It reacted in another way first."]}}], "other_sorts_that_were_searched": [{"sort": "a reaction in which its C bonds to the face's O", "equation": "acetone → C₃H₆O*, with new covalent bonds", "outcome": "DFT followed it, but its top, its product or its rate was unsound, so its values are left out. As calculated it wasn't clearly faster than those that are given, though it might be."}], "rates": {"about": "Rates are by transition-state theory, from each named method's energies on r²SCAN+rVV10's structures, with a value for each temperature. The spread is the range of the methods' logarithms. rev-vdW-DF2 and optB88-vdW are close kin, so their agreement shows little. Gases are ideal, with their translation, rigid rotation, symmetry number and spin. Calculated vibrations are r²SCAN+rVV10's harmonic ones, of the whole molecule and of the surface's light atoms that it engages. A small imaginary one counts as real, and any under 50 cm⁻¹ is raised to that. Estimated vibrations come from a rule of ours, which turns a gas's rigid motions into soft vibrations and is fitted to calculated ones, so their prefactors are only typical ones. On 919 calculated states, most of them outside that fit, it misses the free energy's thermal part by 12% on average (about 13-fold in a rate at 280 °C), and by far more with bulky ligands, so it's shifted to match a like calculated state where there is one. Every site is taken to cover 0.2 nm², to match the calculated one, to ignore its neighbours and to trap each molecule that strikes it while it's empty. Desorption follows from that by detailed balance. “At once” marks a constant over kT/h, about 10¹³ s⁻¹, where this theory fails and no spread is given. A reaction's rate is how fast an unreacted site is converted for good, if that were its only reaction. A product can fall back until its by-product leaves, or until a further step uses it up, which is assumed to take a second. Only the time that a site spends unreacted is counted, so a rate can exceed that step's. The rate includes the wait for a molecule, so it can't exceed the collisions, and methods that all reach that limit may still differ on the barrier. Tunnelling, other conformers and a weakly bound molecule's free gliding are left out, so the spread isn't the whole error. These are single steps on an ideal face, and not rates of growth.", "celsius": [150, 250, 350, 450], "gas_pressure_Pa": 10, "log10_collisions_with_a_site_per_second": [4.5, 4.5, 4.4, 4.4], "the_whole_molecule": {"vibrations": "calculated", "entropy_of_adsorption_J_per_mol_K_at_250_C_and_1_bar": -171, "desorption": {"log10_prefactor_per_second_at_250_C": 17.2, "log10_rate_constant_per_second": {"r²SCAN+rVV10": [5.8, 8.0, 9.5, 10.5], "rev-vdW-DF2": [7.9, 9.7, 10.9, 11.7], "optB88-vdW": [5.6, 7.9, 9.4, 10.4], "HSE06-D3(BJ)": [5.6, 7.8, 9.3, 10.4], "ωB97M-V": [5.3, 7.6, 9.1, 10.2], "spread": [2.6, 2.1, 1.8, 1.5]}}, "log10_share_of_sites_taken_if_it_did_not_react": {"r²SCAN+rVV10": [-1.3, -3.5, -5.0, -6.1], "rev-vdW-DF2": [-3.3, -5.2, -6.4, -7.3], "optB88-vdW": [-1.2, -3.4, -4.9, -6.0], "HSE06-D3(BJ)": [-1.1, -3.3, -4.9, -5.9], "ωB97M-V": [-0.8, -3.1, -4.7, -5.8], "spread": [2.5, 2.1, 1.7, 1.5]}}, "reactions": [{"equation": "acetone → acetone*, bound by its C and its O (path 1 of 2)", "note": "By r²SCAN+rVV10 at 150 °C its product mostly falls back, so its rate rests on the assumed further step, and would be higher if that is quicker.", "vibrations": "calculated", "over_its_transition_state_from_the_bound_molecule": {"log10_prefactor_per_second_at_250_C": 11.2, "log10_rate_constant_per_second": {"r²SCAN+rVV10": [2.8, 4.4, 5.5, 6.3], "rev-vdW-DF2": [2.5, 4.1, 5.3, 6.1], "optB88-vdW": [1.6, 3.4, 4.7, 5.6], "HSE06-D3(BJ)": [0.8, 2.8, 4.2, 5.1], "ωB97M-V": [0.1, 2.2, 3.7, 4.7], "spread": [2.7, 2.2, 1.8, 1.6]}}, "log10_reverse_rate_constant_per_second": {"r²SCAN+rVV10": [6.8, 7.9, 8.7], "rev-vdW-DF2": [5.7, 7.2, 8.3, 9.0], "optB88-vdW": [6.4, 7.8, 8.7, 9.4], "HSE06-D3(BJ)": [3.7, 5.6, 6.9, 7.8], "ωB97M-V": [4.4, 6.2, 7.4, 8.3]}, "log10_rate_of_first_reaching_its_product_per_site_per_second": {"r²SCAN+rVV10": [1.5, 0.9, 0.5, 0.2], "rev-vdW-DF2": [-0.9, -1.1, -1.2], "optB88-vdW": [0.4, 0.0, -0.2, -0.4], "HSE06-D3(BJ)": [-0.3, -0.5, -0.7, -0.8], "ωB97M-V": [-0.7, -0.9, -1.1]}, "log10_rate_per_site_per_second_if_it_were_the_only_reaction": {"r²SCAN+rVV10": [-3.7, -5.9, -7.4, -8.5], "rev-vdW-DF2": [-6.6, -8.3, -9.4, -10.2], "optB88-vdW": [-6.0, -7.8, -9.0, -9.8], "HSE06-D3(BJ)": [-3.9, -6.1, -7.6, -8.6], "ωB97M-V": [-5.1, -7.0, -9.3]}}, {"equation": "acetone → acetone*, bound by its C and its O (path 2 of 2)", "note": "By r²SCAN+rVV10 at 150 °C its product mostly falls back, so its rate rests on the assumed further step, and would be higher if that is quicker.", "vibrations": "calculated and estimated", "over_its_transition_state_from_the_bound_molecule": {"log10_prefactor_per_second_at_250_C": 11.2, "log10_rate_constant_per_second": {"r²SCAN+rVV10": [6.0, 7.0, 7.7, 8.2], "rev-vdW-DF2": [5.3, 6.5, 7.2, 7.8], "optB88-vdW": [4.9, 6.1, 6.9, 7.5], "HSE06-D3(BJ)": [4.9, 6.1, 6.9, 7.5], "ωB97M-V": [5.1, 6.2, 7.0, 7.6], "spread": [1.1, 0.9, 0.8, 0.7]}}, "log10_rate_per_site_per_second_if_it_were_the_only_reaction": {"r²SCAN+rVV10": [-8.7, -10.0, -10.8, -11.5], "rev-vdW-DF2": [-11.7, -12.4, -12.9, -13.2], "optB88-vdW": [-10.2, -11.2, -11.8, -12.3], "HSE06-D3(BJ)": [-8.8, -10.1, -10.9, -11.5], "ωB97M-V": [-8.5]}}, {"equation": "acetone → C₃H₅O* + H*, as an enolate", "note": "By r²SCAN+rVV10 at 150 °C its product mostly falls back, so its rate rests on the assumed further step, and would be higher if that is quicker.", "vibrations": "calculated and estimated", "over_its_transition_state_from_the_bound_molecule": {"log10_prefactor_per_second_at_250_C": 11.2, "log10_rate_constant_per_second": {"r²SCAN+rVV10": [3.2, 4.7, 5.8, 6.5], "rev-vdW-DF2": [4.6, 5.6, 6.4], "optB88-vdW": [1.8, 3.6, 4.8, 5.7], "HSE06-D3(BJ)": [1.6, 3.4, 4.7, 5.6], "ωB97M-V": [-0.5, 1.8, 3.3, 4.4]}}, "log10_rate_per_site_per_second_if_it_were_the_only_reaction": {"rev-vdW-DF2": [-11.5, -12.2, -12.7, -13.1], "optB88-vdW": [-9.9, -10.9, -11.6, -12.1], "HSE06-D3(BJ)": [-8.3, -9.6, -10.5, -11.2], "ωB97M-V": [-9.1, -10.2, -11.0, -11.6]}}, {"equation": "O–H* + acetone → O–(acetone·H)*", "note": "By r²SCAN+rVV10 at 150 °C its product mostly falls back, so its rate rests on the assumed further step, and would be higher if that is quicker.", "vibrations": "calculated and estimated", "over_its_transition_state_from_the_bound_molecule": {"log10_prefactor_per_second_at_250_C": 11.2, "log10_rate_constant_per_second": {"rev-vdW-DF2": [2.0, 3.8, 5.0, 5.8], "optB88-vdW": [0.2, 2.3, 3.7, 4.7], "HSE06-D3(BJ)": [-0.6, 1.7, 3.2], "ωB97M-V": [-2.7, -0.1, 1.7, 3.1]}}, "log10_rate_per_site_per_second_if_it_were_the_only_reaction": {"r²SCAN+rVV10": [-7.0, -8.6, -9.6, -10.4], "rev-vdW-DF2": [-8.8, -10.0, -10.9, -11.4], "optB88-vdW": [-8.5, -11.2], "HSE06-D3(BJ)": [-7.2, -8.7, -10.5], "ωB97M-V": [-7.9, -9.3, -10.2, -10.9]}}]}, "run_times": ["placing of the adsorbate's starts, by geometry alone: 2 s on 4 vCPUs (AMD EPYC).", "relaxations with a learned potential, and not DFT, 2 runs (115 atoms): 2 to 36 s each on one shared H100.", "anneals by molecular dynamics, and relaxations with a learned potential, and not DFT, 6 runs (115 atoms): 35 to 83 s each on one shared H100.", "search for poses with the learned potential PET-MAD-S 1.6.0 and D3 (115 atoms): 1,739 s on 16 vCPUs (AMD EPYC).", "r²SCAN+rVV10 relaxation, with the learned potential PET-MAD choosing the steps, 16 runs (105 to 115 atoms): 46 to 242 s each on 16 vCPUs (AMD EPYC, Intel Xeon).", "r²SCAN+rVV10 single point, with a search for lower electronic states, 32 runs (105 to 115 atoms): 84 to 864 s each on 16 vCPUs (AMD EPYC, Intel Xeon).", "r²SCAN+rVV10 relaxation of a molecule in the DFT code, with the learned potential PET-MAD choosing the steps (10 atoms): 32 s on 8 vCPUs (AMD EPYC).", "r²SCAN+rVV10 single point of a molecule in the DFT code, with a search for lower electronic states (10 atoms): 22 s on 8 vCPUs (AMD EPYC).", "search for the step's paths with the learned potential PET-MAD and D3(BJ), 3 runs (115 atoms): 3,094 to 6,430 s each on 16 vCPUs (AMD EPYC, Intel Xeon).", "first guesses at the step's saddles with the learned potential PET-MAD and D3(BJ), 3 runs (115 atoms): 303 to 608 s each on 16 vCPUs (AMD EPYC, Intel Xeon).", "searches for saddles and their ends with a learned potential, and not DFT, 9 runs (115 atoms): 17 to 476 s each on one shared H100.", "turning groups about their bonds, with no energies, 3 runs: 3 to 4 s each on 4 vCPUs (AMD EPYC).", "checks of the proposed structures with the learned potential PET-MAD and D3(BJ), 3 runs (115 atoms): 284 to 659 s each on 8 vCPUs (AMD EPYC).", "r²SCAN+rVV10 search for saddles and their ends in the DFT code, with the learned potential PET-MAD choosing the steps, 5 runs (115 atoms): 679 to 11,330 s each on 32 vCPUs (AMD EPYC, Intel Xeon).", "rev-vdW-DF2 single point of a molecule in the DFT code, with a search for lower electronic states (10 atoms): 21 s on 8 vCPUs (AMD EPYC).", "optB88-vdW single point of a molecule in the DFT code, with a search for lower electronic states (10 atoms): 19 s on 8 vCPUs (AMD EPYC).", "HSE06-D3(BJ) single point of a molecule in the DFT code, with a search for lower electronic states (10 atoms): 21 s on 8 vCPUs (AMD EPYC).", "ωB97M-V single point of a molecule in the DFT code, with a search for lower electronic states (10 atoms): 59 s on 8 vCPUs (AMD EPYC).", "rev-vdW-DF2 single point, with a search for lower electronic states, 4 runs (105 to 115 atoms): 45 to 207 s each on 16 vCPUs (AMD EPYC, Intel Xeon).", "optB88-vdW single point, with a search for lower electronic states, 4 runs (105 to 115 atoms): 53 to 211 s each on 16 vCPUs (AMD EPYC, Intel Xeon).", "HSE06-D3(BJ) single point, with a search for lower electronic states (105 atoms): 22 s on one H200.", "ωB97M-V single point, with a search for lower electronic states (105 atoms): 43 s on one H200.", "rev-vdW-DF2 single points on 3 structures in the DFT code, with a search for lower electronic states, 3 runs (115 atoms): 151 to 568 s each on 16 vCPUs (AMD EPYC, Intel Xeon).", "optB88-vdW single points on 3 structures in the DFT code, with a search for lower electronic states, 3 runs (115 atoms): 290 to 549 s each on 16 vCPUs (Intel Xeon).", "HSE06-D3(BJ) single points on 3 structures in the DFT code, with a search for lower electronic states, 3 runs (115 atoms): 1,273 to 2,924 s each on 16 vCPUs (AMD EPYC, Intel Xeon).", "ωB97M-V single points on 3 structures in the DFT code, with a search for lower electronic states, 3 runs (115 atoms): 5,710 to 7,127 s each on 16 vCPUs (AMD EPYC, Intel Xeon).", "HSE06-D3(BJ) single point, with a search for lower electronic states, 3 runs (115 atoms): 461 to 1,687 s each on 16 vCPUs (AMD EPYC, Intel Xeon).", "ωB97M-V single point, with a search for lower electronic states, 3 runs (115 atoms): 2,467 to 4,409 s each on 16 vCPUs (AMD EPYC, Intel Xeon).", "rev-vdW-DF2 single points on 5 structures in the DFT code, with a search for lower electronic states (115 atoms): 232 s on 16 vCPUs (AMD EPYC).", "optB88-vdW single points on 5 structures in the DFT code, with a search for lower electronic states (115 atoms): 782 s on 16 vCPUs (Intel Xeon).", "HSE06-D3(BJ) single points on 5 structures in the DFT code, with a search for lower electronic states (115 atoms): 5,205 s on 16 vCPUs (Intel Xeon).", "ωB97M-V single points on 5 structures in the DFT code, with a search for lower electronic states (115 atoms): 14,344 s on 16 vCPUs (Intel Xeon).", "rev-vdW-DF2 single points on 4 structures in the DFT code, with a search for lower electronic states (115 atoms): 310 s on 16 vCPUs (AMD EPYC).", "optB88-vdW single points on 4 structures in the DFT code, with a search for lower electronic states (115 atoms): 978 s on 16 vCPUs (Intel Xeon).", "HSE06-D3(BJ) single points on 4 structures in the DFT code, with a search for lower electronic states (115 atoms): 2,163 s on 16 vCPUs (AMD EPYC).", "ωB97M-V single points on 4 structures in the DFT code, with a search for lower electronic states (115 atoms): 12,510 s on 16 vCPUs (Intel Xeon).", "r²SCAN+rVV10 force constants by finite differences in the DFT code, 9 runs (105 to 115 atoms): 272 to 2,598 s each on 16 vCPUs (AMD EPYC, Intel Xeon).", "r²SCAN+rVV10 force constants by finite differences in the DFT code (10 atoms): 197 s on 8 vCPUs (AMD EPYC)."]}